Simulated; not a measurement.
{"formula": "Sc6Ag5", "space_group": "Immm", "property": "plasma frequency and Fermi velocity", "method": {"name": "r²SCAN", "program": "The DFT code and BoltzTraP2 26.3.1", "known_error": "In our tests on 28 metals, its plasma frequencies missed the measured ones by 13% in the median and were mostly too high, most of all in the magnets Fe and FeSn, at 1.7 and 2.6 times the measured."}, "notes": ["BoltzTraP2 interpolated the bands from 980 irreducible k-points. The sums over the Fermi surface are at 300 K, without spin–orbit coupling. The plasma frequency is Drude's, unscreened. All electrons are taken to have one mean free path λ, which isn't calculated. Correlations that make electrons heavier are left out."], "values": {"plasma_frequency_eV": 2.96, "rms_fermi_velocity_1e5_m_per_s": 3.09, "resistivity_times_mean_free_path_1e-16_ohm_m2": 18.8, "lowest_plasma_frequency_eV": 2.07, "highest_plasma_frequency_eV": 3.9, "resistivity_times_mean_free_path_along_best_axis_1e-16_ohm_m2": 11.4, "resistivity_times_mean_free_path_along_worst_axis_1e-16_ohm_m2": 35.6}, "structure": {"cell": {"a": 4.749, "b": 6.838, "c": 14.247}, "sites": [["Sc", "4g", 0, 0.2576, 0], ["Sc", "8l", 0, 0.2442, 0.3397], ["Ag", "2b", 0, 0.5, 0.5], ["Ag", "4i", 0, 0, 0.1716], ["Ag", "4j", 0.5, 0, 0.324]], "relaxed_in": "r²SCAN", "starting_structure": "a calculated one from the Alexandria database"}, "ground_state": {"method": "r²SCAN", "program": "dft", "energy_above_hull_meV_per_atom": 85, "magnetic_order": "none"}, "notes_on_the_results": {"notes": ["The plasma frequency is 3.90 eV along b, 2.61 along a and 2.07 along c, with a root mean square of 2.96. On their own k-mesh, these sums have 0.74 states per eV and atom at the Fermi level.", "The resistivity times λ is 11.4 × 10⁻¹⁶ Ω m² along b, 22.6 along a and 35.6 along c, with a harmonic mean of 18.8."]}, "run_times": {"this_property": ["r²SCAN single point with band energies, 7 runs (11 atoms, 192 k-points): from 6 s (bands at 65 k-points) to 54 s (bands at 320 k-points) on 16 vCPUs, summing to 3.8 min.", "BoltzTraP2, band interpolation and Boltzmann transport, 4 runs (11 atoms, 10 bands): from 3 s (65 irreducible k-points) to 10 s (980 irreducible k-points) on 4 vCPUs (AMD EPYC), summing to 22 s.", "Together these used 63 vCPU-minutes."]}}